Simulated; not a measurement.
{"formula": "CeNi4Si", "space_group": "Cmmm", "property": "plasma frequency and Fermi velocity", "method": {"name": "r²SCAN", "program": "The DFT code and BoltzTraP2 26.3.1", "known_error": "In our tests on 28 metals, its plasma frequencies missed the measured ones by 13% in the median and were mostly too high, most of all in the magnets Fe and FeSn, at 1.7 and 2.6 times the measured."}, "notes": ["BoltzTraP2 interpolated the bands from 1041 irreducible k-points. The sums over the Fermi surface are at 300 K, without spin–orbit coupling. The plasma frequency is Drude's, unscreened. All electrons are taken to have one mean free path λ, which isn't calculated. Correlations that make electrons heavier are left out.", "Where Ce's 4f states lie at the Fermi level, their correlation can make the real velocity and plasma frequency far lower.", "The remaining notes are on the crystal's structure and ground state.", "r²SCAN leaves the 4f electron of trivalent Ce at the Fermi level, which can make an insulator a metal. A partly filled 4f shell has several states in r²SCAN, and a calculation can end in one that is up to 0.1 eV per atom above the lowest."], "structure": {"cell": {"a": 5.031, "b": 8.079, "c": 3.991}, "sites": [["Ce", "2a", 0, 0, 0], ["Ni", "4f", 0.25, 0.25, 0.5], ["Ni", "4i", 0, 0.3383, 0], ["Si", "2c", 0.5, 0, 0.5]], "relaxed_in": "r²SCAN", "starting_structure": "a calculated one from the Materials Project"}, "values": {"plasma_frequency_eV": 3.66, "rms_fermi_velocity_1e5_m_per_s": 3.01, "resistivity_times_mean_free_path_1e-16_ohm_m2": 11.8, "lowest_plasma_frequency_eV": 3.16, "highest_plasma_frequency_eV": 4.2, "resistivity_times_mean_free_path_along_best_axis_1e-16_ohm_m2": 9.41, "resistivity_times_mean_free_path_along_worst_axis_1e-16_ohm_m2": 15.4}, "ground_state": {"method": "r²SCAN", "program": "dft", "energy_above_hull_meV_per_atom": 0, "magnetic_order": "none"}, "notes_on_the_results": {"notes": ["The plasma frequency is 4.20 eV along b, 3.53 along c and 3.16 along a, with a root mean square of 3.66. On their own k-mesh, these sums have 0.76 states per eV and atom at the Fermi level.", "The resistivity times λ is 9.41 × 10⁻¹⁶ Ω m² along b, 12.2 along c and 15.4 along a, with a harmonic mean of 11.8."]}, "run_times": {"this_property": ["r²SCAN single point with band energies, 3 runs (6 atoms, 576 k-points): from 25 s (bands at 161 k-points) to 36 s (bands at 320 k-points) on 4 vCPUs (AMD EPYC), summing to 95 s.", "r²SCAN single point with band energies, 2 runs (6 atoms, 576 k-points): 14 s (bands at 406 k-points) and 20 s (bands at 1,041 k-points) on 16 vCPUs (AMD EPYC).", "BoltzTraP2, band interpolation and Boltzmann transport, 3 runs (6 atoms): from 5 s (5 bands, 161 irreducible k-points) to 9 s (6 bands, 1,041 irreducible k-points) on 4 vCPUs (AMD EPYC), summing to 20 s.", "Together these used 17 vCPU-minutes."]}}